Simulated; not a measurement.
{"formula": "La2IrPtZn", "space_group": "P4/nmm", "property": "plasma frequency and Fermi velocity", "method": {"name": "r²SCAN", "program": "The DFT code and BoltzTraP2 26.3.1", "known_error": "In our tests on 28 metals, its plasma frequencies missed the measured ones by 13% in the median and were mostly too high, most of all in the magnets Fe and FeSn, at 1.7 and 2.6 times the measured."}, "notes": ["BoltzTraP2 interpolated the bands from 576 irreducible k-points. The sums over the Fermi surface are at 300 K, without spin–orbit coupling. The plasma frequency is Drude's, unscreened. All electrons are taken to have one mean free path λ, which isn't calculated. Correlations that make electrons heavier are left out."], "structure": {"origin_choice": 2, "cell": {"a": 4.181, "c": 13.645}, "sites": [["La", "2c", 0.25, 0.25, 0.1898], ["La", "2c", 0.25, 0.25, 0.6091], ["Ir", "2c", 0.25, 0.25, 0.3885], ["Pt", "2c", 0.25, 0.25, 0.8823], ["Zn", "2a", 0.75, 0.25, 0]], "relaxed_in": "r²SCAN", "starting_structure": "a calculated one from the Alexandria database"}, "values": {"plasma_frequency_eV": 3.22, "rms_fermi_velocity_1e5_m_per_s": 4.58, "resistivity_times_mean_free_path_1e-16_ohm_m2": 24.0, "lowest_plasma_frequency_eV": 1.88, "highest_plasma_frequency_eV": 3.72, "resistivity_times_mean_free_path_along_best_axis_1e-16_ohm_m2": 18.8, "resistivity_times_mean_free_path_along_worst_axis_1e-16_ohm_m2": 54.7}, "ground_state": {"method": "r²SCAN", "program": "dft", "energy_above_hull_meV_per_atom": 68, "magnetic_order": "none"}, "notes_on_the_results": {"notes": ["The plasma frequency is 3.72 eV in the ab plane and 1.88 along c, with a root mean square of 3.22. On their own k-mesh, these sums have 0.45 states per eV and atom at the Fermi level.", "The resistivity times λ is 18.8 × 10⁻¹⁶ Ω m² in the ab plane and 54.7 along c, with a harmonic mean of 24.0."]}, "run_times": {"this_property": ["r²SCAN single point with band energies (10 atoms, 196 k-points, bands at 45 k-points): 26 s on 4 vCPUs (AMD EPYC).", "r²SCAN single point with band energies, 6 runs (10 atoms, 196 k-points): from 11 s (bands at 98 k-points) to 24 s (bands at 320 k-points) on 16 vCPUs (AMD EPYC), summing to 1.8 min.", "BoltzTraP2, band interpolation and Boltzmann transport, 4 runs (10 atoms, 5 bands): from 3 s (234 irreducible k-points) to 5 s (45 irreducible k-points) on 4 vCPUs (AMD EPYC), summing to 16 s.", "Together these used 32 vCPU-minutes."]}}